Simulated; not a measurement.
{"formula": "Sc2Te", "space_group": "Pnma", "property": "orbital make-up of the electronic states", "method": {"name": "r²SCAN, with Löwdin's projections of the states", "program": "our DFT code", "known_error": "In our tests on 61 crystals, our DFT code and VASP agreed within 0.05 eV on a centre and 1 point on a share nine times in ten, but another choice of orbitals often changes a share by 10 to 60% of itself, and typically moves a centre by 0.1 eV, or by 0.3 for an early metal's d and 0.7 for a metal's p."}, "notes": ["Our DFT code projects the states on free atoms' orbitals, made orthogonal by Löwdin's method, and our own script averages over energy, so counts and shares are approximate.", "A shell's centre is the mean energy of the middle 80% of its filled states, over all its element's atoms, and its marks are the means around their 10% and 90% points. Its count includes its share of the bonds, so a formally empty shell has one too.", "Energies are from the Fermi level, and states are counted down to −17 eV. A shell may have gaps between its marks, so its centre is a mean and needn't be a level. Weight in a distant band can pull a mark far out, and the centre too.", "Densities of states are of both spins, and are converged to about 5%, except beside narrow peaks and in dips. Those at the Fermi level are averaged over about 0.1 eV, so beside a steep edge they take in its tail.", "The rest of the states lies in shells that aren't named, such as most elements' outer s, or in no orbital, as between the atoms. Most metals' empty p shells aren't projected on, so their neighbours' counts and shares take in part of that weight.", "The d shell of Sc is wide enough to take in part of the neighbours' states, so its weight in the filled states and at the Fermi level can be too high.", "These states are calculated without spin–orbit coupling, which would split Te 5p."], "values": {"filled_shells": {"Sc 3d": {"electrons_per_atom": 2.0, "centre_eV": -1.49, "lower_mark_eV": -5.5, "upper_mark_eV": -0.2}, "Te 5s": {"electrons_per_atom": 1.7, "centre_eV": -12.79, "lower_mark_eV": -13.3, "upper_mark_eV": -11.6}, "Te 5p": {"electrons_per_atom": 4.6, "centre_eV": -4.56, "lower_mark_eV": -5.9, "upper_mark_eV": -3.1}}, "states_at_the_fermi_level_per_eV_per_atom": 0.8, "mean_states_per_eV_per_atom_in_ranges_from_the_fermi_level": {"−1.5 to 0 eV": 0.82, "−0.3 to 0 eV": 0.78, "0 to 0.3 eV": 0.86, "0 to 1.5 eV": 0.92}, "shares_at_the_fermi_level_percent": {"Sc 3d": 87, "Te 5p": 2, "the rest": 11}, "states_at_the_fermi_level_per_eV_per_atom_of_its_element": {"Sc 3d": 1.05, "Te 5s": 0.007, "Te 5p": 0.047}}, "structure": {"cell": {"a": 20.21, "b": 3.945, "c": 10.705}, "sites": [["Sc", "4c", 0.009, 0.25, 0.1058], ["Sc", "4c", 0.1072, 0.25, 0.8402], ["Sc", "4c", 0.1643, 0.25, 0.5336], ["Sc", "4c", 0.2715, 0.25, 0.2536], ["Sc", "4c", 0.3633, 0.25, 0.5687], ["Sc", "4c", 0.4684, 0.25, 0.8796], ["Te", "4c", 0.1252, 0.25, 0.2765], ["Te", "4c", 0.235, 0.25, 0.9686], ["Te", "4c", 0.4247, 0.25, 0.1436]], "relaxed_in": "r²SCAN", "starting_structure": "a calculated one from the Materials Project"}, "ground_state": {"method": "r²SCAN", "program": "our DFT code", "energy_above_hull_meV_per_atom": 0, "magnetic_order": "none"}, "notes_on_the_results": {"notes": ["Within 1.5 eV of the Fermi level the density of states, per eV and atom and averaged over about 0.1 eV, is highest (1.24) at the upper end of that range. Within 1.5 eV of the Fermi level it is lowest (0.20) at the lower end of that range."]}, "run_times": {"this_property": ["Our DFT code, r²SCAN single point with density of states (36 atoms, 108 k-points, 408-point k-mesh for the density of states): 4.1 min on 16 vCPUs (AMD EPYC)."]}}